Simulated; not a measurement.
{"material": "amorphous In₈₈Ge₁₂ oxide", "family": "amorphous oxide semiconductors", "design": {"base": "In", "second": "Ge", "second_percent": 12, "third": null, "third_percent": 0, "fourth": null, "fourth_percent": 0}, "nominal_atomic_percent": {"Ge": 4.69, "In": 34.38, "O": 60.94}, "method": "One cell of this glass, which learned potentials quenched from the melt and DFT then relaxed. One cell's values scatter about the glass's. Springs kept the hot anions from pairing. So fast a quench leaves more disorder than a real glass has, and the composition may really crystallise or unmix. VASP then calculated the cells in r²SCAN+rVV10 at one k-point, without spin. A cell counts as relaxed if no force is over 0.15 eV/Å. A learned potential proposes how the ions follow a strain or a field, and directions in which it slides are pinned. That can leave one cell's modulus a fifth too high. The moduli are Voigt's averages, an upper bound. Neighbours are counted within 1.32 times the cation's usual distance to its three nearest anions, and their means are over the cations. The mean bond length averages each kind of bond's median. The formation energy is from the elements' crystals and molecules, whose runs had their own cutoff and k-meshes, with no correction. The electrons' responses are plain r²SCAN's. The spectrum is of independent electrons on a finer mesh, with the empty bands raised by HSE06's shift. Tauc's line is fitted where α is 30,000 to 200,000 per cm, and no gap is given where it ends well below the cells' lowest transitions. The index is at 633 nm, from ε∞ in a finite field, with that spectrum's dispersion.", "check_against_measurements": {"summary": "Against measurements on dense films and bulk glasses of oxides and oxynitrides, this method's mean error, and its root-mean-square error in a change, were: density 1% low and 5% (45 cases); Young's modulus 18% low and 21% (29 cases); index 1% high and 3% (34 cases); dielectric constant κ 3% low and 37% (76 cases); Tauc gap 13% low and 23% (31 cases, and 1 with no value). Over amorphous materials of all sorts, they were 1% high and 2% for 50 bond lengths, and 1% high and 13% for 53 coordination numbers. No formation energy or thermal conductivity was compared.", "properties": {"density": {"bar": "met", "least_change_taken_as_resolved": "12%"}, "Young's modulus": {"bar": "missed, with an error in a change of 21% (23% among films), against a bar of 11% and 64% for predicting no change", "least_change_taken_as_resolved": "26%"}, "refractive index": {"bar": "missed, with an error in a change of 4.1% among films, against a bar of 3.5% and 19% for predicting no change", "least_change_taken_as_resolved": "7%"}, "dielectric constant κ": {"bar": "missed, with an error in a change of 37% (45% among films), against a bar of 15% and 90% for predicting no change", "least_change_taken_as_resolved": "57%"}, "mean bond length": {"bar": "missed, with an error in a change of 2.7% among films, against a bar of 2% and 22% for predicting no change", "least_change_taken_as_resolved": "4%"}, "mean coordination number": {"bar": "missed, with an error in a change of 13% (15% among films), against a bar of 10% and 69% for predicting no change", "least_change_taken_as_resolved": "17%"}}}, "atoms_in_the_cell": {"Ge": 5, "In": 34, "O": 61}, "density_g_per_cm3": 6.504, "youngs_modulus_gpa": 108.261, "mean_coordination": 5.385, "mean_bond_length_angstrom": 2.125, "formation_energy_ev_per_atom": -1.784, "bulk_modulus_gpa": 117.384, "shear_modulus_gpa": 40.207, "failures": [], "structure_from_the_learned_potential": {"cubic_cell_side_angstrom": 11.039, "positions_angstrom": {"Ge": [[8.294, 8.829, 6.221], [4.248, 0.911, 7.691], [0.722, 1.722, 6.76], [0.516, 6.227, 3.055], [2.65, 9.953, 2.745]], "In": [[0.224, 8.612, 0.584], [3.446, 10.543, 10.608], [0.052, 6.731, 6.403], [4.222, 2.761, 10.32], [10.971, 0.581, 3.317], [5.27, 8.008, 2.006], [2.653, 4.931, 7.788], [8.341, 9.388, 2.903], [7.79, 3.833, 10.296], [10.802, 5.49, 10.067], [1.428, 3.857, 4.931], [2.074, 9.791, 5.976], [7.065, 5.999, 4.796], [3.286, 6.837, 4.445], [5.721, 0.349, 2.024], [5.026, 2.487, 4.878], [6.225, 3.87, 7.347], [8.502, 6.2, 1.185], [2.622, 5.501, 0.631], [7.108, 9.199, 10.75], [5.667, 4.546, 2.249], [4.939, 8.59, 7.843], [3.25, 2.191, 2.325], [5.226, 9.986, 5.049], [8.175, 6.537, 8.505], [5.151, 6.163, 9.919], [7.303, 1.001, 8.84], [10.441, 10.757, 8.638], [1.846, 7.897, 8.91], [9.253, 0.434, 0.451], [0.184, 2.553, 0.562], [9.25, 3.627, 2.996], [8.238, 1.046, 5.512], [9.3, 3.727, 6.848]], "O": [[6.6, 5.181, 8.871], [1.33, 6.967, 10.83], [6.509, 8.699, 6.378], [3.617, 4.586, 9.599], [1.162, 4.157, 10.881], [3.852, 0.155, 3.161], [11.009, 0.848, 10.41], [6.222, 0.765, 5.002], [1.822, 3.051, 7.035], [6.647, 5.135, 0.483], [10.13, 9.924, 1.72], [3.82, 6.826, 8.321], [5.642, 2.45, 2.769], [10.452, 7.009, 1.935], [3.679, 0.113, 6.22], [7.429, 7.969, 1.454], [0.291, 9.174, 9.638], [10.797, 4.777, 5.924], [1.139, 8.349, 6.988], [5.767, 4.369, 5.37], [4.198, 1.166, 0.66], [8.763, 10.43, 6.818], [5.298, 6.357, 3.481], [7.903, 5.435, 6.596], [8.434, 1.931, 10.318], [3.906, 3.887, 1.177], [3.505, 8.479, 3.107], [5.618, 10.908, 8.19], [9.19, 10.874, 4.111], [9.766, 1.863, 2.025], [5.164, 9.645, 0.527], [4.316, 6.762, 0.628], [6.458, 7.873, 9.254], [9.226, 6.938, 10.344], [8.458, 10.373, 9.643], [9.302, 7.77, 7.223], [6.061, 2.678, 9.433], [7.521, 10.745, 1.279], [3.302, 1.199, 9.15], [1.345, 1.548, 2.017], [7.628, 2.294, 7.208], [6.166, 9.564, 3.26], [8.791, 2.926, 4.865], [9.441, 4.318, 0.741], [3.869, 8.52, 5.795], [0.132, 4.499, 3.227], [0.792, 7.203, 4.469], [4.623, 2.497, 7.015], [8.361, 8.007, 4.617], [2.091, 9.805, 1.085], [1.401, 10.157, 3.968], [3.322, 9.408, 8.921], [0.899, 5.991, 8.313], [9.266, 4.599, 8.85], [1.038, 0.073, 7.264], [3.203, 3.131, 4.125], [2.608, 5.45, 5.78], [7.783, 5.149, 3.0], [10.199, 1.85, 7.526], [0.569, 1.836, 4.991], [2.225, 6.012, 2.64]]}}, "structure_relaxed_by_dft": {"cubic_cell_side_angstrom": 11.021, "positions_angstrom": {"Ge": [[8.293, 8.821, 6.209], [4.219, 0.919, 7.675], [0.717, 1.717, 6.746], [0.512, 6.217, 3.054], [2.638, 9.935, 2.735]], "In": [[0.214, 8.588, 0.579], [3.421, 10.523, 10.583], [0.045, 6.726, 6.389], [4.204, 2.755, 10.313], [10.939, 0.57, 3.31], [5.265, 8.0, 2.003], [2.658, 4.914, 7.77], [8.329, 9.365, 2.899], [7.782, 3.819, 10.272], [10.8, 5.476, 10.048], [1.423, 3.851, 4.914], [2.062, 9.777, 5.962], [7.059, 6.015, 4.798], [3.294, 6.827, 4.442], [5.717, 0.356, 2.019], [5.024, 2.483, 4.872], [6.195, 3.867, 7.344], [8.497, 6.184, 1.188], [2.628, 5.489, 0.638], [7.09, 9.18, 10.728], [5.673, 4.537, 2.259], [4.935, 8.586, 7.824], [3.229, 2.182, 2.321], [5.213, 9.979, 5.037], [8.172, 6.534, 8.492], [5.147, 6.159, 9.896], [7.291, 0.988, 8.81], [10.432, 10.735, 8.621], [1.845, 7.879, 8.886], [9.245, 0.417, 0.437], [0.153, 2.571, 0.567], [9.228, 3.611, 2.999], [8.238, 1.042, 5.516], [9.284, 3.731, 6.834]], "O": [[6.601, 5.168, 8.865], [1.333, 6.95, 10.817], [6.507, 8.677, 6.361], [3.626, 4.579, 9.578], [1.184, 4.141, 10.86], [3.848, 0.153, 3.16], [10.997, 0.87, 10.377], [6.22, 0.767, 5.02], [1.805, 3.054, 7.03], [6.65, 5.12, 0.49], [10.113, 9.902, 1.725], [3.825, 6.813, 8.291], [5.657, 2.443, 2.771], [10.423, 7.0, 1.933], [3.661, 0.136, 6.188], [7.421, 7.953, 1.448], [0.303, 9.163, 9.626], [10.772, 4.777, 5.889], [1.121, 8.347, 6.979], [5.762, 4.378, 5.36], [4.182, 1.156, 0.662], [8.754, 10.419, 6.832], [5.296, 6.354, 3.479], [7.907, 5.445, 6.586], [8.409, 1.916, 10.304], [3.906, 3.881, 1.194], [3.493, 8.459, 3.097], [5.592, 10.888, 8.172], [9.182, 10.817, 4.141], [9.724, 1.84, 2.031], [5.149, 9.629, 0.515], [4.317, 6.75, 0.629], [6.454, 7.859, 9.229], [9.22, 6.935, 10.332], [8.446, 10.344, 9.624], [9.3, 7.77, 7.222], [6.038, 2.654, 9.42], [7.512, 10.729, 1.278], [3.269, 1.2, 9.136], [1.326, 1.553, 2.009], [7.604, 2.302, 7.199], [6.159, 9.553, 3.256], [8.777, 2.916, 4.861], [9.454, 4.303, 0.73], [3.863, 8.51, 5.788], [0.128, 4.482, 3.206], [0.777, 7.21, 4.461], [4.59, 2.515, 7.005], [8.359, 7.984, 4.606], [2.074, 9.783, 1.075], [1.385, 10.137, 3.958], [3.31, 9.395, 8.889], [0.901, 5.975, 8.291], [9.266, 4.592, 8.836], [1.049, 0.074, 7.262], [3.197, 3.111, 4.126], [2.598, 5.442, 5.767], [7.785, 5.151, 3.008], [10.16, 1.836, 7.492], [0.572, 1.823, 4.973], [2.226, 5.995, 2.647]]}}, "run_times": ["melt and quench on the learned potential PET-MAD-S 1.6, 3 runs (100 atoms): 2,485 to 2,764 s each on 16 vCPUs (Intel Xeon).", "r²SCAN+rVV10 relaxation in VASP, 6 runs (97 to 100 atoms): 701 to 1,961 s each on 16 vCPUs (AMD EPYC, Intel Xeon).", "r²SCAN response to a field in VASP, 4 runs (97 to 100 atoms): 1,767 to 3,901 s each on 16 vCPUs (AMD EPYC).", "r²SCAN+rVV10 force constants in VASP, 4 runs (97 to 100 atoms): 1,031 to 1,864 s each on 16 vCPUs (AMD EPYC, Intel Xeon).", "r²SCAN+rVV10 elastic constants in VASP, 6 runs (97 to 100 atoms): 1,845 to 3,882 s each on 16 vCPUs (AMD EPYC, Intel Xeon).", "HSE06 levels in VASP, 4 runs (97 to 100 atoms): 193 to 363 s each on 16 vCPUs (AMD EPYC).", "r²SCAN optical spectrum in VASP, 4 runs (97 to 100 atoms): 1,346 to 3,097 s each on 16 vCPUs (AMD EPYC, Intel Xeon).", "melt and quench on the learned potential PET-MAD-S 1.6 (with VASP's single points, to correct its pressure), 3 runs (97 to 100 atoms): 2,655 to 4,485 s each on 16 vCPUs (AMD EPYC, Intel Xeon)."]}